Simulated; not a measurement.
{"formula": "LaPd6Au", "space_group": "P4/mmm", "property": "plasma frequency and Fermi velocity", "method": {"name": "r²SCAN", "program": "The DFT code and BoltzTraP2 26.3.1", "known_error": "In our tests on 28 metals, its plasma frequencies missed the measured ones by 13% in the median and were mostly too high, most of all in the magnets Fe and FeSn, at 1.7 and 2.6 times the measured."}, "notes": ["BoltzTraP2 interpolated the bands from 13321 irreducible k-points. The sums over the Fermi surface are at 300 K, without spin–orbit coupling. The plasma frequency is Drude's, unscreened. All electrons are taken to have one mean free path λ, which isn't calculated. Correlations that make electrons heavier are left out."], "values": {"plasma_frequency_eV": 4.2, "rms_fermi_velocity_1e5_m_per_s": 4.33, "resistivity_times_mean_free_path_1e-16_ohm_m2": 14.7, "lowest_plasma_frequency_eV": 3.01, "highest_plasma_frequency_eV": 4.68, "resistivity_times_mean_free_path_along_best_axis_1e-16_ohm_m2": 12.1, "resistivity_times_mean_free_path_along_worst_axis_1e-16_ohm_m2": 25.8}, "structure": {"cell": {"a": 5.672, "c": 4.231}, "sites": [["La", "1a", 0, 0, 0], ["Pd", "2f", 0, 0.5, 0], ["Pd", "4k", 0.2584, 0.2584, 0.5], ["Au", "1c", 0.5, 0.5, 0]], "relaxed_in": "r²SCAN", "starting_structure": "a calculated one from the Alexandria database"}, "ground_state": {"method": "r²SCAN", "program": "dft", "energy_above_hull_meV_per_atom": 51, "magnetic_order": "none"}, "notes_on_the_results": {"notes": ["The plasma frequency is 4.68 eV in the ab plane and 3.01 along c, with a root mean square of 4.20. On their own k-mesh, these sums have 0.61 states per eV and atom at the Fermi level.", "The resistivity times λ is 12.1 × 10⁻¹⁶ Ω m² in the ab plane and 25.8 along c, with a harmonic mean of 14.7."]}, "run_times": {"this_property": ["r²SCAN single point with band energies, 2 runs (8 atoms, 300 k-points): 17 s (bands at 64 k-points) and 26 s (bands at 150 k-points) on 4 vCPUs (AMD EPYC).", "r²SCAN single point with band energies, 30 runs (8 atoms, 300 k-points): from 11 s (bands at 792 k-points) to 25 s (bands at 1,025 k-points) on 16 vCPUs (AMD EPYC), summing to 8.6 min.", "BoltzTraP2, band interpolation and Boltzmann transport, 5 runs (8 atoms, 7 bands): from 7 s (64 irreducible k-points) to 59 s (2,376 irreducible k-points) on 4 vCPUs (Intel Xeon), summing to 1.8 min.", "BoltzTraP2, band interpolation and Boltzmann transport, 2 runs (8 atoms, 7 bands): 5.7 min (6,358 irreducible k-points) and 16 min (13,321 irreducible k-points) on 32 vCPUs.", "Together these used 14 vCPU-hours."]}}